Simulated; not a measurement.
{"formula": "ZrFe4P2", "space_group": "P4_2/mnm", "property": "phonon spectrum", "method": {"name": "harmonic phonons by finite displacements in r²SCAN", "program": "The DFT code for the forces and phonopy 4.13 for the interpolation, with our own scripts for the force constants and sums", "known_error": "In our tests on crystals that r²SCAN makes magnetic metals, the highest optical frequency at Γ, without any longitudinal shift, was typically 4% from the measured one and at worst 19% (12 crystals), but it gave a stable ferromagnet (hcp Co) a large imaginary mode in two programs."}, "notes": ["The force constants are from frozen waves at 6 distinct wavevectors, on a superlattice that is at least 7 Å across.", "The electrons are smeared by 0.15 eV, which weakens any anomaly that comes from the Fermi surface.", "On a superlattice under 10 Å across the displacements may be off by 5% or more, since it has few of the long waves on which they rest.", "The sums over the modes are given whether or not the crystal survives to each temperature, and leave out anharmonicity, thermal expansion, the electrons' part and the spins' part.", "The k-points can move a metal's low modes far: in our tests a denser mesh raised one by half in one metal, and made a large imaginary one real in another.", "An instability that the Fermi surface causes between the calculated wavevectors could be missed, as could a weak one to a uniform strain.", "The Debye temperature is that of a Debye spectrum with the same mean frequency, and can lie far from the usual one, which rests on the sound waves.", "The dispersion's lines are in the reciprocal axes of the conventional cell, and run from Γ up to the wave that doubles the primitive cell. A point with * is interpolated, which is least sure for the lowest branches, and can make a real mode imaginary. On a superlattice under 10 Å across, a low mode with * can be off by half or more, as one was in our test of HfVGe.", "The remaining notes are on the crystal's structure and ground state.", "r²SCAN can give a metal moments that are too large, or that the real one lacks, and can choose the wrong order."], "values": {"has_imaginary_modes": false, "highest_frequency_cm-1": 432, "optical_frequencies_at_gamma_cm-1": [72, 129, 135, 135, 138, 138, 146, 149, 149, 150, 169, 171, 179, 181, 181, 191, 194, 194, 205, 205, 218, 239, 239, 252, 259, 262, 266, 286, 295, 295, 327, 342, 383, 383, 384, 396, 396, 411, 412], "frequencies_at_zone_boundary_cm-1": {"Z": [49, 49, 126, 126, 130, 130, 141, 141, 148, 148, 149, 149, 155, 155, 164, 164, 180, 180, 192, 192, 206, 206, 214, 214, 235, 235, 264, 264, 271, 271, 309, 309, 317, 317, 369, 369, 404, 404, 411, 411, 432, 432], "M": [66, 66, 88, 88, 99, 99, 125, 125, 148, 148, 164, 164, 167, 167, 171, 171, 185, 185, 188, 188, 203, 203, 217, 217, 223, 223, 231, 231, 250, 250, 317, 317, 320, 320, 376, 376, 390, 390, 396, 396, 401, 401], "X": [71, 71, 74, 74, 116, 116, 134, 134, 143, 143, 147, 147, 162, 162, 170, 170, 185, 185, 193, 193, 194, 194, 219, 219, 233, 233, 243, 243, 258, 258, 291, 291, 325, 325, 364, 364, 392, 392, 401, 401, 405, 405], "A": [71, 71, 108, 108, 111, 111, 113, 113, 144, 144, 147, 147, 152, 152, 164, 164, 198, 198, 199, 199, 207, 207, 214, 214, 245, 245, 260, 260, 272, 272, 310, 310, 314, 314, 385, 385, 402, 402, 407, 407, 426, 426], "R": [80, 80, 107, 107, 113, 113, 136, 136, 141, 141, 147, 147, 154, 154, 161, 161, 178, 178, 208, 208, 210, 210, 227, 227, 228, 228, 256, 256, 272, 272, 310, 310, 314, 314, 378, 378, 400, 400, 410, 410, 430, 430]}, "dispersion_cm-1": {"(ζ, 0, 0)": {"ζ = 0": [0, 0, 0, 72, 129, 135, 135, 138, 138, 146, 149, 149, 150, 169, 171, 179, 181, 181, 191, 194, 194, 205, 205, 218, 239, 239, 252, 259, 262, 266, 286, 295, 295, 327, 342, 383, 383, 384, 396, 396, 411, 412], "ζ = 1/4*": [38, 41, 53, 91, 107, 131, 135, 140, 142, 142, 146, 152, 155, 160, 176, 178, 183, 184, 186, 187, 202, 205, 207, 217, 229, 240, 247, 255, 259, 263, 288, 294, 306, 338, 342, 379, 387, 389, 395, 399, 409, 410], "ζ = 1/2": [71, 71, 74, 74, 116, 116, 134, 134, 143, 143, 147, 147, 162, 162, 170, 170, 185, 185, 193, 193, 194, 194, 219, 219, 233, 233, 243, 243, 258, 258, 291, 291, 325, 325, 364, 364, 392, 392, 401, 401, 405, 405]}, "(ζ, ζ, 0)": {"ζ = 0": [0, 0, 0, 72, 129, 135, 135, 138, 138, 146, 149, 149, 150, 169, 171, 179, 181, 181, 191, 194, 194, 205, 205, 218, 239, 239, 252, 259, 262, 266, 286, 295, 295, 327, 342, 383, 383, 384, 396, 396, 411, 412], "ζ = 1/4*": [34, 53, 87, 98, 103, 113, 123, 131, 144, 148, 150, 153, 160, 166, 173, 175, 178, 189, 191, 197, 199, 204, 206, 221, 224, 231, 243, 250, 254, 255, 297, 306, 308, 334, 351, 380, 388, 389, 396, 399, 406, 408], "ζ = 1/2": [66, 66, 88, 88, 99, 99, 125, 125, 148, 148, 164, 164, 167, 167, 171, 171, 185, 185, 188, 188, 203, 203, 217, 217, 223, 223, 231, 231, 250, 250, 317, 317, 320, 320, 376, 376, 390, 390, 396, 396, 401, 401]}, "(0, 0, ζ)": {"ζ = 0": [0, 0, 0, 72, 129, 135, 135, 138, 138, 146, 149, 149, 150, 169, 171, 179, 181, 181, 191, 194, 194, 205, 205, 218, 239, 239, 252, 259, 262, 266, 286, 295, 295, 327, 342, 383, 383, 384, 396, 396, 411, 412], "ζ = 1/4*": [73, 73, 85, 106, 117, 123, 123, 138, 139, 139, 141, 150, 164, 164, 168, 168, 173, 180, 180, 185, 212, 212, 213, 216, 246, 251, 256, 256, 268, 268, 301, 301, 304, 323, 360, 374, 374, 401, 410, 414, 417, 417], "ζ = 1/2": [49, 49, 126, 126, 130, 130, 141, 141, 148, 148, 149, 149, 155, 155, 164, 164, 180, 180, 192, 192, 206, 206, 214, 214, 235, 235, 264, 264, 271, 271, 309, 309, 317, 317, 369, 369, 404, 404, 411, 411, 432, 432]}}, "density_of_states": {"bin_width_cm-1": 25, "percent_of_modes": [0, 1, 3, 3, 7, 11, 12, 9, 10, 7, 8, 1, 7, 1, 2, 7, 9, 1]}, "mean_frequency_cm-1": 228, "mean_frequency_by_element_cm-1": {"Zr": 146, "Fe": 206, "P": 312}, "debye_temperature_of_the_mean_frequency_K": 437, "widest_gap_cm-1": 12, "branch_groups": [{"branches": 30, "range_cm-1": [0, 272], "kinetic_energy_percent": {"Fe": 69, "Zr": 20, "P": 12}}, {"branches": 12, "range_cm-1": [284, 432], "kinetic_energy_percent": {"P": 71, "Fe": 28}}], "zero_point_energy_meV_per_atom": 42.4, "vibrational_free_energy_meV_per_atom": {"50 K": 42, "100 K": 40, "200 K": 26, "298 K": 3, "600 K": -110, "1000 K": -317}, "vibrational_entropy_J_per_K_mol_atoms": {"50 K": 1.8, "100 K": 7.4, "200 K": 18.5, "298 K": 26.9, "600 K": 43.3, "1000 K": 55.8}, "isochoric_heat_capacity_J_per_K_mol_atoms": {"50 K": 4.3, "100 K": 12.1, "200 K": 19.7, "298 K": 22.2, "600 K": 24.2, "1000 K": 24.7}, "isochoric_specific_heat_at_298_K_J_per_g_K": 0.414, "mean_on_site_force_constant_N_per_m": {"Zr": 124, "Fe": 164, "P": 197}, "rms_displacement_along_one_axis_at_298_K_Å": {"Zr": 0.079, "Fe": 0.085, "P": 0.086}, "rms_displacement_along_one_axis_at_0_K_Å": {"Zr": 0.038, "Fe": 0.043, "P": 0.047}, "rms_displacement_by_axis_at_298_K_Å": {"Zr": {"c": 0.079, "perpendicular to c": 0.079}, "Fe": {"c": 0.091, "perpendicular to c": 0.082}, "P": {"c": 0.075, "perpendicular to c": 0.091}}}, "structure": {"cell": {"a": 7.029, "c": 3.637}, "sites": [["Zr", "2a", 0, 0, 0], ["Fe", "8i", 0.1598, 0.5898, 0], ["P", "4f", 0.289, 0.289, 0]], "relaxed_in": "r²SCAN", "starting_structure": "a calculated one from the Materials Project"}, "ground_state": {"method": "r²SCAN", "program": "dft", "energy_above_hull_meV_per_atom": 0, "magnetic_order": "ferromagnetic"}, "notes_on_the_results": {"notes": ["The zone's boundary is listed only where a wave doubles the cell. The softest mode there has 82% of its kinetic energy on Fe and 18% on P. Fe moves furthest.", "The forces are those of its calculated ferromagnetic order at 0 K."]}, "run_times": {"this_property": ["r²SCAN single point (14 atoms, 256 k-points, spin-polarised): 85 s on 4 vCPUs (Intel Xeon).", "r²SCAN single point, 31 runs (spin-polarised): from 46 s (14 atoms, 256 k-points) to 4.5 min (28 atoms, 128 k-points) on 16 vCPUs, summing to 76 min.", "phonopy, phonon spectrum and thermal properties from given force constants (14 atoms): 1 s on 4 vCPUs (Intel Xeon).", "phonopy, phonon density of states from given force constants (14 atoms): 1 s on 4 vCPUs (Intel Xeon).", "phonopy, phonon dispersion from given force constants (14 atoms): 1 s on 4 vCPUs (Intel Xeon).", "Together these used 20 vCPU-hours."]}}